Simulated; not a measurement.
{"material": "amorphous Ge₄₂Se₅₈", "nominal_atomic_percent": {"Ge": 42.0, "Se": 58.0}, "how_its_cells_were_made": "A learned potential (a NEP) cooled 6 melts of about 100 atoms (starting temperature 1200 K) at 0.7 K/ps, under 0.3 GPa, and another, PET-MAD, annealed them. VASP, in r²SCAN+rVV10 without spin, then relaxed each glass's atoms and volume at 0 K. The melts were cooled under a load, which was chosen to bring six trial glasses near their measured densities. So fast a quench leaves more disorder than a real glass has, and the composition may really crystallise or unmix.", "cell": "Number 2 of 6. One cell's values scatter about the glass's.", "atoms_in_the_cell": {"Ge": 42, "Se": 58}, "structure": {"method": "A learned potential's quench, last relaxed in r²SCAN+rVV10 by our DFT code.", "cubic_cell_side_angstrom": 14.117, "positions_angstrom": {"Ge": [[2.7, 0.77, 4.29], [7.27, 2.97, 7.72], [10.41, 13.52, 13.4], [13.37, 6.09, 12.3], [10.4, 1.35, 9.3], [2.58, 3.81, 11.16], [2.33, 8.02, 11.65], [13.84, 2.1, 10.74], [8.86, 12.11, 10.51], [9.83, 12.96, 3.72], [0.62, 12.99, 0.92], [13.79, 4.02, 1.22], [3.79, 12.23, 5.56], [5.0, 8.72, 9.41], [4.13, 6.02, 3.0], [13.83, 7.25, 6.19], [5.8, 5.26, 9.73], [9.99, 9.43, 0.0], [1.47, 4.3, 4.72], [6.6, 9.45, 13.75], [13.48, 10.38, 13.51], [11.18, 12.87, 1.61], [8.02, 4.87, 4.99], [2.44, 13.81, 10.23], [6.51, 4.32, 1.06], [2.78, 0.02, 0.67], [11.19, 5.6, 3.65], [11.06, 12.11, 6.96], [11.2, 4.55, 9.74], [0.63, 10.95, 7.28], [2.7, 0.86, 12.49], [7.3, 11.68, 4.88], [0.59, 5.78, 2.84], [3.17, 10.61, 14.11], [7.2, 6.42, 6.72], [7.17, 8.84, 10.75], [7.62, 5.76, 2.76], [8.23, 1.92, 0.12], [6.07, 1.52, 10.68], [13.45, 8.42, 9.5], [11.74, 1.57, 13.04], [7.11, 9.81, 7.81]], "Se": [[13.2, 13.94, 2.42], [7.53, 13.58, 3.52], [7.7, 4.02, 13.15], [4.3, 5.11, 0.81], [0.55, 5.14, 6.78], [9.7, 6.67, 2.09], [1.15, 10.59, 1.35], [1.17, 6.92, 13.42], [13.39, 12.49, 6.17], [7.99, 13.91, 13.26], [0.95, 2.03, 5.29], [8.41, 8.37, 6.28], [12.03, 5.18, 13.97], [12.96, 7.32, 3.87], [4.5, 8.77, 0.59], [7.26, 2.7, 5.37], [10.13, 2.65, 11.31], [2.94, 11.56, 7.7], [4.86, 13.67, 9.96], [4.49, 12.47, 0.62], [3.88, 4.38, 4.71], [13.67, 4.65, 10.36], [5.07, 3.02, 8.64], [1.36, 8.94, 6.16], [2.3, 7.5, 2.97], [1.9, 2.07, 9.39], [6.26, 10.85, 11.85], [9.07, 9.76, 9.48], [6.64, 2.11, 1.88], [2.29, 10.42, 11.88], [10.76, 0.04, 5.52], [1.5, 7.45, 9.52], [10.39, 2.12, 0.99], [13.69, 10.75, 9.45], [8.24, 0.94, 8.41], [8.29, 5.01, 8.52], [12.06, 7.86, 11.36], [6.03, 7.38, 3.49], [11.82, 2.75, 8.08], [9.4, 10.65, 4.34], [1.04, 2.64, 12.85], [10.28, 5.12, 5.74], [7.37, 12.15, 7.18], [4.44, 7.03, 11.44], [3.11, 1.79, 2.19], [11.81, 10.53, 1.49], [13.74, 12.81, 12.92], [10.43, 11.32, 12.33], [2.0, 12.63, 4.05], [4.62, 0.33, 5.66], [12.37, 3.63, 3.21], [7.78, 7.61, 12.75], [12.07, 7.66, 7.7], [4.44, 2.53, 12.38], [5.03, 6.72, 7.76], [5.2, 10.57, 4.55], [8.03, 10.29, 1.27], [11.14, 13.25, 9.5]]}}, "density": {"method": "The volume that VASP's r²SCAN+rVV10 gave after the learned potential's quench.", "known_error": "It was about 4% under the measured density in 32 chalcogenide glasses and films.", "g_per_cm3": 4.5}, "thermal_conductivity": {"method": "Calculated by the harmonic theory of Allen and Feldman, in r²SCAN+rVV10 without spin, by our plane-wave PAW DFT code. That relaxed the cell's atoms again at its volume, to 0.003 eV/Å, and found its force constants by perturbation theory, at 300 eV and Γ. They were interpolated to 4×4×4 wavevectors, with the long-ranged forces of the Born charges. A mode's diffusivity sums its couplings to the others by the heat flux, and we gave that sum's delta function a Gaussian's standard deviation of 0.43 meV, which is four spacings of the lower half of the modes. The modes have Bose–Einstein statistics, and the structure is frozen at every temperature. Anharmonicity, the long free paths of sound waves, any electrons' heat and a film's interfaces are left out.", "known_error": "It usually reads low, and it failed its check on changes. For about 35 chalcogenide glasses and films at room temperature, it gave a median of about 0.75 of the measured value, and 0.6 to 1.15 for eight in ten. Most bulk selenides read about 0.7, as did Ge₂Sb₂Te₅, the best-measured film, while one laboratory's films and two Te-rich glasses mostly read high. It followed the changes among bulk Ge–Ga–Se glasses, but among like tellurides it did worse than assuming none. Other temperatures are unchecked, and many such glasses soften or crystallise below 600 K.", "at_300_k_w_per_m_k": 0.17, "along_x_y_and_z_at_300_k_w_per_m_k": [0.192, 0.152, 0.167], "by_temperature_w_per_m_k": {"100 K": 0.15, "150 K": 0.161, "200 K": 0.166, "250 K": 0.169, "300 K": 0.17, "400 K": 0.172, "500 K": 0.173, "600 K": 0.173}}, "dielectric_response": {"method": "Perturbation theory in r²SCAN+rVV10 by our DFT code, on one shifted k-point, with the ions' part from the harmonic modes at Γ. One soft mode can dominate that part in a cell.", "known_error": "These weren't checked against measurements, and defect levels in a quenched cell's gap can inflate them. In 99 chalcogenide cells the electronic constant was a median 6% above that of a method in VASP, and the static one 9%.", "electronic_dielectric_constant": 7.82, "static_dielectric_constant": 12.1, "mean_born_charges_e": {"Ge": 2.14, "Se": -1.55}}, "run_times": ["r²SCAN+rVV10 relaxation, perturbation theory with a field and Allen–Feldman sums in our DFT code (100 atoms): 1,009 s on 16 vCPUs (AMD EPYC)."]}